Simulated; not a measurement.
{"formula": "Ca2MnAs2", "space_group": "Cmc2_1", "property": "dielectric response", "method": {"name": "r²SCAN finite displacements for the vibrations and the Born charges, by forces and Berry phases, and PBEsol+U (U = 3.9 eV on Mn) perturbation theory for the electronic permittivity, at 0 K, in its magnetic order and averaged over that order's domains", "program": "dft", "known_error": "In our tests on magnetic insulators, nearly all with a U, PBEsol's electronic permittivity on its own structures was typically 17% above the measured one (17 crystals, whose mean errors ran from 5 to 40%), and in CrN, where it stood in as it does here, both permittivities were about 35% above those of one measured film."}, "notes": ["The indices and the reflectance, at normal incidence, hold well below the gap and above the vibrations, and the polarisability is by Clausius and Mossotti's relation. A single permittivity is a mean over directions, and the single index and the reflectance follow from the mean electronic permittivity. The principal indices are listed lowest first, and the birefringence is their spread.", "Tensors have x along a and y in the plane of a and b, and a Born tensor is that of the atom at its site's listed position, with a row for each direction of the field. An element's sites are numbered in the structure's order.", "The listed frequencies are harmonic, at Γ and transverse, with each degenerate set given once. Stability away from Γ wasn't calculated.", "The static permittivity is for a cell that keeps its shape, so it leaves out any part from a piezoelectric strain.", "The remaining notes are on the crystal's structure and ground state.", "r²SCAN can choose the wrong magnetic order, or give one to a crystal that really has none."], "caution": "Some of these results are doubtful; see the notes after them.", "structure": {"cell": {"a": 4.225, "b": 15.911, "c": 7.267}, "sites": [["Ca", "4a", 0, 0.0343, 0], ["Ca", "4a", 0, 0.2038, 0.3388], ["Mn", "4a", 0, 0.4058, 0.1506], ["As", "4a", 0, 0.1717, 0.7393], ["As", "4a", 0, 0.4387, 0.7953]], "relaxed_in": "r²SCAN", "starting_structure": "a calculated one from the Alexandria database"}, "values": {"static_permittivity": 15.9, "electronic_permittivity": 9.67, "ionic_permittivity": 6.28, "refractive_index": 3.11, "principal_refractive_indices": [3.082, 3.099, 3.145], "birefringence": 0.063, "reflectance_below_the_gap": 0.263, "electronic_polarisability_Å3_per_formula_unit": 21.7, "static_permittivity_tensor": [[15.6, 0, 0], [0, 16.6, 0], [0, 0, 15.7]], "electronic_permittivity_tensor": [[9.89, 0, 0], [0, 9.5, 0], [0, 0, 9.6]], "born_charges_e": [{"site": "Ca1", "mean": 2.02, "tensor": [[2.29, 0, 0], [0, 1.39, -0.16], [0, -0.18, 2.38]]}, {"site": "Ca2", "mean": 2.41, "tensor": [[2.27, 0, 0], [0, 3.08, -0.58], [0, -0.55, 1.89]]}, {"site": "Mn", "mean": 1.42, "tensor": [[1.6, 0, 0], [0, 1.19, -0.11], [0, 0.26, 1.47]]}, {"site": "As1", "mean": -2.92, "tensor": [[-3.37, 0, 0], [0, -2.92, -0.29], [0, -0.04, -2.46]]}, {"site": "As2", "mean": -2.94, "tensor": [[-2.79, 0, 0], [0, -2.73, 0.57], [0, 0.43, -3.29]]}], "infrared_active_frequencies_cm-1": [90, 101, 113, 117, 127, 135, 138, 141, 147, 155, 163, 174, 183, 191, 192, 196, 199, 216, 220, 237, 240, 250], "permittivity_that_each_adds": [0.1, 0.1, 0.02, 0.07, 0.05, 0.01, 0.03, 0.07, 0.16, 0.92, 0.12, 0.0, 0.39, 0.58, 1.26, 0.66, 1.39, 0.01, 0.0, 0.04, 0.27, 0.03], "other_optical_frequencies_cm-1": [96, 125, 152, 173, 240], "highest_polar_longitudinal_frequency_cm-1": 264}, "ground_state": {"method": "r²SCAN", "program": "dft", "energy_above_hull_meV_per_atom": 0, "magnetic_order": "antiferromagnetic"}, "notes_on_the_results": {"notes": ["Those differ slightly, which adds to the error of any difference between the runs, and can by itself fail a check.", "Perturbation theory here doesn't take r²SCAN with spin, so the electronic permittivity is PBEsol+U's, on the same structure. HSE06 gave no electronic permittivity. The response to a field didn't converge with the k-points of our usual mesh, and no finer one was run. So PBEsol stood in for HSE06, with a U of 3.9 eV on Mn. In our tests PBEsol+U's value was 8 to 34% above HSE06's in seven magnets, and 81% in one with a narrow gap, so it doesn't compare well with another crystal's in HSE06.", "Of the 6.28 that the ions add to the mean permittivity, 1.39 comes from the vibration at 199 cm⁻¹ (kinetic energy 67% Ca and 33% As), 1.26 from that at 192 cm⁻¹ (40% As, 39% Ca and 20% Mn) and 0.92 from that at 155 cm⁻¹ (51% Ca and 46% As). The lowest vibration that adds 0.1 or more is at 90 cm⁻¹ (67% As, 17% Ca and 16% Mn), and adds 0.10. The polar vibrations' mean frequency, weighted by what each adds and taken over inverse squares, is 174 cm⁻¹.", "The lowest optical vibration's kinetic energy is 67% As, 17% Ca and 16% Mn, and the highest one's 86% Ca.", "With so narrow a gap the electronic permittivity can be far off.", "For comparison, the crystal was relaxed again and calculated wholly in PBEsol, with a U of 3.9 eV on Mn. Its volume there is 1.1% smaller. Its gap on the k-mesh is then 1.23 eV. That gives a mean electronic permittivity of 9.73 and a static one of 16.4, with the lowest vibration at 87 cm⁻¹. That relaxation, and any run in PBEsol with phonons or Berry phases, count in this record's times, but not in its values.", "A separate calculation in HSE06, on the structure that is given, and free to go on to a finer k-mesh, gave a mean electronic permittivity of 8.20.", "The remaining notes are on the crystal's structure and ground state.", "Without a U, the gap in r²SCAN of a compound with moments on an open d shell can be several times too narrow."]}, "run_times": {"this_property": ["r²SCAN finite-difference Γ-point phonons with their ground state (20 atoms, 36 k-points, spin-polarised): 8.2 min on 16 vCPUs (AMD EPYC).", "r²SCAN single point with Berry-phase polarisation, 31 runs (20 atoms, 4×4×4 k-mesh, spin-polarised): 24 s to 1.8 min each on 16 vCPUs, summing to 24 min.", "HSE06 single point (20 atoms, 12 k-points, spin-polarised): 59 s on 16 vCPUs (AMD EPYC).", "HSE06 DFPT permittivity and Born charges with their ground state (20 atoms, 12 k-points, spin-polarised): 39 min on 32 vCPUs (AMD EPYC).", "PBEsol+U single point (20 atoms, 24 k-points, spin-polarised): 35 s on 4 vCPUs (AMD EPYC).", "PBEsol+U single point, 2 runs (20 atoms, 90 k-points, spin-polarised): 24 to 25 s each on 16 vCPUs (AMD EPYC).", "PBEsol+U single point with band energies, 6 runs (20 atoms, 90 k-points, spin-polarised): from 32 s (bands at 21 k-points) to 76 s (bands at 76 k-points) on 16 vCPUs, summing to 4.9 min.", "PBEsol+U DFPT permittivity and Born charges with their ground state (20 atoms, 12 k-points, spin-polarised): 2.9 min on 16 vCPUs (AMD EPYC).", "PBEsol+U DFPT permittivity and Born charges with their ground state (20 atoms, 54 k-points, further k-points of its own for the field's response, spin-polarised): 2.3 min on 16 vCPUs (AMD EPYC).", "PBEsol+U relaxation (20 atoms, 24 k-points, spin-polarised, 5 steps): 17 s on 16 vCPUs (AMD EPYC).", "PBEsol+U DFPT Γ-point phonons, permittivity and Born charges with their ground state (20 atoms, 54 k-points, further k-points of its own for the field's response, spin-polarised): 4.3 min on 16 vCPUs (AMD EPYC).", "Together these used 34 vCPU-hours."]}}